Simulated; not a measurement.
{"formula": "Rb2NpSnSe4", "space_group": "P2/m", "property": "Mössbauer parameters", "of": {"nucleus": "119Sn"}, "method": {"name": "r²SCAN+rVV10", "program": "dft", "known_error": "In our tests its isomer shifts missed 27 measured ones by 0.12 mm/s on average, and its splittings were typically a quarter off, and too large for tin(II)."}, "notes": ["The parameters are for atoms at rest. Velocities are for the γ ray of 23.87 keV. The splitting has the sign of eQVzz, for the excited level's tabulated quadrupole moment Q of −132 mb (Stone, IAEA, INDC(NDS)-0833, 2021).", "The hyperfine field rests on the calculated magnetic order, leaves out its orbital and dipolar parts, and isn't given as a value. At Sb in Pd₂MnSb it was 15% too large (Phys. Rev. C 13, OSTI 7362589).", "The isomer shift is against CaSnO₃ or SnO₂, from the density at the nucleus by a straight line that is fitted to the measured shifts of 27 sites. How well it ranks similar crystals hasn't been tested.", "Spin–orbit coupling is left out, which can move the gradients at and beside Np and Sn. In our tests it moved some heavy elements' by next to nothing, and Bi's in Bi₂Se₃ by over half.", "The gradients are those of the magnetic state, whose order, uneven filling of the orbitals or slight distortion can give a site a gradient or an asymmetry that the structure's symmetry forbids.", "The remaining notes are on the crystal's structure and ground state.", "A partly filled 5f shell has several states in r²SCAN, and a calculation can end in one that is up to 0.1 eV per atom above the lowest, with another gap and another ranking of the magnetic orders.", "The ground state's moments on neptunium are the spins alone, without the orbital moments that spin–orbit coupling brings. The real moments on neptunium, and their order, may be quite different, or they may vanish.", "r²SCAN puts the filled 5f levels of neptunium too high and the empty ones too low, so the real gap may be much wider than r²SCAN's.", "r²SCAN+rVV10 can choose the wrong magnetic order, or give one to a crystal that really has none."], "structure": {"cell": {"a": 7.55, "b": 4.288, "c": 8.127, "beta": 107.08}, "sites": [["Rb", "1a", 0, 0, 0], ["Rb", "1e", 0.5, 0.5, 0], ["Np", "1f", 0, 0.5, 0.5], ["Sn", "1g", 0.5, 0, 0.5], ["Se", "2m", 0.2209, 0, 0.6959], ["Se", "2n", 0.2488, 0.5, 0.3031]], "relaxed_in": "r²SCAN+rVV10", "starting_structure": "a calculated one from the Alexandria database"}, "values": {"sites": {"Sn": {"isomer_shift_mm_per_s": 3.76, "quadrupole_splitting_mm_per_s": -0.16, "Vzz_1e21_V_per_m2": 1.98, "asymmetry": 0.02, "Vzz_axis": "at 19° to its shortest bond (to Se)", "contact_hyperfine_field_T": null}}}, "ground_state": {"method": "r²SCAN+rVV10", "program": "dft", "energy_above_hull_meV_per_atom": 23, "magnetic_order": "antiferromagnetic"}, "notes_on_the_results": {"notes": ["At Sn the calculation gives a contact hyperfine field of zero.", "By Löwdin's projections, Sn's valence shell holds 1.88 s and 1.69 p electrons, of which the p orbital along the axis of Vzz holds 0.54 electrons, and the two across it 0.58 each on average. These counts move charge from anions to cations, so they compare only between sites with like neighbours, and to about 0.03 electron. In our tests an imbalance of under 0.2 electron followed the gradient poorly. In a few test crystals an s electron was worth about +3.6 mm/s of shift, and a p electron −0.4."]}, "run_times": {"this_property": ["r²SCAN+rVV10 single point with electric field gradients (16 atoms, 72 k-points, spin-polarised): 34 s on 16 vCPUs (AMD EPYC).", "r²SCAN+rVV10 single point (16 atoms, 72 k-points, spin-polarised): 1.8 min on 16 vCPUs (Intel Xeon).", "Together these used 37 vCPU-minutes."]}}